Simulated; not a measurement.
{"formula": "InSbSeS2", "space_group": "P2_1/m", "property": "electric field gradients and quadrupole couplings", "method": {"name": "r²SCAN+rVV10", "program": "dft", "known_error": "In our tests on 74 crystals, 83 quadrupole couplings of various elements lay typically 10% from the measured ones, and within 25% four times in five, though small ones can be far off."}, "notes": ["The gradients are for atoms at rest. Vzz is the tensor's principal value of largest size. A coupling is the size of eQVzz/h, for the isotope's tabulated quadrupole moment Q (Stone, IAEA, INDC(NDS)-0833, 2021). A site's number counts its element's sites in the structure's order.", "Spin–orbit coupling is left out, which can move the gradients at and beside In and Sb. In our tests it moved some heavy elements' by next to nothing, and Bi's in Bi₂Se₃ by over half.", "The remaining notes are on the crystal's structure and ground state.", "The gap in r²SCAN+rVV10 is typically 20 to 30% too narrow, by our tests."], "caution": "Some of these results are doubtful; see the notes after them.", "values": {"sites": {"In": {"Vzz_1e21_V_per_m2": -17.7, "asymmetry": 0.35, "isotope": "115In", "quadrupole_coupling_size_MHz": 330, "highest_NQR_line_MHz": 54.4}, "Sb": {"Vzz_1e21_V_per_m2": 20.0, "asymmetry": 0.92, "Vzz_axis": "along b", "isotope": "121Sb", "quadrupole_coupling_size_MHz": 263, "highest_NQR_line_MHz": 70.4}, "Se": {"Vzz_1e21_V_per_m2": -25.0, "asymmetry": 0.38}, "S1": {"Vzz_1e21_V_per_m2": -7.09, "asymmetry": 0.83, "isotope": "33S", "quadrupole_coupling_size_MHz": 11.9, "highest_NQR_line_MHz": 6.59}, "S2": {"Vzz_1e21_V_per_m2": -6.84, "asymmetry": 0.81, "isotope": "33S", "quadrupole_coupling_size_MHz": 11.5, "highest_NQR_line_MHz": 6.34}}}, "structure": {"cell": {"a": 6.314, "b": 5.334, "c": 7.893, "beta": 99.1}, "sites": [["In", "2e", 0.1233, 0.25, 0.3747], ["Sb", "2e", 0.2368, 0.25, 0.9385], ["Se", "2e", 0.4739, 0.25, 0.2506], ["S", "2e", 0.8897, 0.25, 0.0651], ["S", "2e", 0.9236, 0.25, 0.6166]], "relaxed_in": "r²SCAN+rVV10", "starting_structure": "a calculated one from the Alexandria database"}, "ground_state": {"method": "r²SCAN+rVV10", "program": "dft", "energy_above_hull_meV_per_atom": 123, "magnetic_order": "none"}, "notes_on_the_results": {"notes": ["By Löwdin's projections, Sb's p orbital along the axis of Vzz holds 0.71 electrons, and the two across it 0.83 each on average. These counts move charge from anions to cations, so they compare only between sites with like neighbours, and to about 0.03 electron. In our tests an imbalance of under 0.2 electron followed the gradient poorly.", "Where the asymmetry is near 1, Vzz's sign and axis say little."]}, "run_times": {"this_property": ["r²SCAN+rVV10 single point with electric field gradients (10 atoms, 150 k-points): 10 s on 16 vCPUs (AMD EPYC).", "r²SCAN+rVV10 single point (10 atoms, 150 k-points): 13 s on 16 vCPUs (AMD EPYC).", "Together these used 6.1 vCPU-minutes."]}}